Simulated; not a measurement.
{"formula": "Sc2HgTl", "space_group": "Fm-3m", "property": "plasma frequency and Fermi velocity", "method": {"name": "r²SCAN", "program": "The DFT code and BoltzTraP2 26.3.1", "known_error": "In our tests on 28 metals, its plasma frequencies missed the measured ones by 13% in the median and were mostly too high, most of all in the magnets Fe and FeSn, at 1.7 and 2.6 times the measured."}, "notes": ["BoltzTraP2 interpolated the bands from 511 irreducible k-points. The sums over the Fermi surface are at 300 K, without spin–orbit coupling. The plasma frequency is Drude's, unscreened. All electrons are taken to have one mean free path λ, which isn't calculated. Correlations that make electrons heavier are left out.", "These are the figures of the magnetic order that is given, and can change much with that order."], "caution": "The crystal's structure or ground state is in some doubt; see the notes after the results.", "values": {"plasma_frequency_eV": 3.98, "rms_fermi_velocity_1e5_m_per_s": 5.21, "resistivity_times_mean_free_path_1e-16_ohm_m2": 19.2, "spin_polarisation_of_current_percent": -53}, "structure": {"cell": {"a": 7.077}, "sites": [["Sc", "8c", 0.25, 0.25, 0.25], ["Hg", "4a", 0, 0, 0], ["Tl", "4b", 0.5, 0.5, 0.5]], "relaxed_in": "r²SCAN", "starting_structure": "a calculated one from the Materials Project"}, "ground_state": {"method": "r²SCAN", "program": "dft", "energy_above_hull_meV_per_atom": 2, "magnetic_order": "ferromagnetic"}, "notes_on_the_results": {"notes": ["The mean plasma frequency is 1.93 eV for the majority spin and 3.48 eV for the minority spin, which add in squares. In these sums the two spins have 0.26 and 0.24 states per eV and atom, with root-mean-square velocities of 3.49 and 6.61 × 10⁵ m/s. With one relaxation time, the current's spin polarisation is 53%, in favour of the minority spin.", "The remaining notes are on the crystal's structure and ground state.", "DFT often gives a metal weak moments that the real one lacks, so this one's may not be real.", "Spin–orbit coupling takes the ground state's density of states at the Fermi level from 0.53 to 0.64 per eV per atom."]}, "run_times": {"this_property": ["r²SCAN single point with band energies, 2 runs (4 atoms, 14×14×14 k-mesh, spin-polarised): 22 s (bands at 35 k-points) and 25 s (bands at 84 k-points) on 4 vCPUs (Intel Xeon).", "r²SCAN single point with band energies, 5 runs (4 atoms, 14×14×14 k-mesh, spin-polarised): from 7 s to 26 s (both of those: bands at 320 k-points) on 16 vCPUs, summing to 72 s.", "BoltzTraP2, band interpolation and Boltzmann transport, 4 runs (4 atoms, 6 bands): from 14 s (195 irreducible k-points) to 21 s (35 irreducible k-points) on 4 vCPUs (AMD EPYC), summing to 70 s.", "Together these used 27 vCPU-minutes."]}}